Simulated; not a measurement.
{"material": "amorphous SiO₂/largely crystalline HfO₂ with an oxide layer of 75% Sn and 25% Sc", "family": "dipole layers between amorphous silica and largely crystalline hafnia", "design": {"dopant": "Sc", "codopant": "Sn", "share": 75}, "added_cations_1e14_per_cm2": {"Sc": 1.81, "Sn": 5.44}, "method": "Learned potentials made this structure. NEP89 quenched the two films, and PET-MAD relaxed them, and then, with every mass set to 25 u, melted the middle of the stack at 5000 K, held it at 3200 K for 4.5 ps, cooled it to 1400 K in 9 ps and then to 100 K, and relaxed it. r²SCAN at 500 eV (PAW, Γ point, dipole correction) then relaxed it for up to 12 steps, towards 0.12 eV/Å. Atoms tagged 0 stayed where the potentials put them, and those tagged 2 moved as one body. The undoped stacks' and crystalline oxides' values were calculated beforehand in the DFT code, with the same PAW files. A threshold shift is the vacuum step of a blank, which is the same stack with a layer of HfO₂, less this stack's.", "check_against_measurements": "This method missed its check: for six elements, differences between mean shifts were 0.32 V off, where 0.25 was allowed and predicting no change gives 0.44. That supports a large change's direction, and not its size. The other quantities are unchecked. Measured with Sc alone, in other stacks: −0.05 V for a whole film of its oxide, with fixed charge taken out (Adachi et al., ECS Transactions 11(4), 157, 2007). No measured shift was compared for Sn.", "limits": "There is no silicon channel, gate metal or fixed charge, and the layer was put at the interface by hand. The potentials have no explicit long-range electrostatics. PET-MAD's energies favour large dipoles more than r²SCAN's do, so it probably exaggerates differences between layers. The slab's free faces can set its gap. The melt's height is fixed by an assumed volume for each oxide, which the added thickness mostly repeats.", "note": "This is one small glass. Its step scatters from glass to glass by 0.6 to 1.2 V, depending on the layer, so only the mean of many is a prediction. A state's shares are as the DFT code divides it among the atoms, and another division would give other shares.", "zero_of_the_shifts": "The blank only adds HfO₂ to HfO₂, which should shift nothing, yet its vacuum step lies 0.26 ± 0.05 V from that of the stack with no layer, for an unknown cause. So the zero of these shifts is unsure by about that much, and those from the blank were mostly more negative than the measured ones. This layer's mean shift is negative from the blank and positive from the stack with no layer, so the calculation doesn't show which way it moves a threshold.", "threshold_shift_of_all_cells_V": {"mean": -0.063, "standard_error": 0.071, "cells": 120, "mean_from_the_stack_with_no_layer": 0.221}, "r2SCAN": {"vacuum_step_hafnia_less_silica_eV": -2.108, "slab_gap_eV": 2.907, "highest_filled_state_shares": {"Si": 0.03, "O": 0.95, "Hf": 0.0, "Sn": 0.0, "Sc": 0.02}, "lowest_empty_state_shares": {"Si": 0.02, "O": 0.57, "Hf": 0.05, "Sn": 0.36, "Sc": 0.0}, "threshold_shift_V": 0.414, "largest_force_left_eV_per_angstrom": 0.354, "dopants": {"Sc": {"effective_coordination_number": 3.86, "oxygen_bond_angstrom": 2.012, "share_of_its_oxygens_on_Si": 0.88, "share_of_its_oxygens_on_Hf": 0.38}, "Sn": {"effective_coordination_number": 5.47, "oxygen_bond_angstrom": 2.067, "share_of_its_oxygens_on_Si": 0.29, "share_of_its_oxygens_on_Hf": 0.79}}, "Si_O_Si_bridges": 40, "oxygens_on_one_Si": 16, "O_O_bonds": 0}, "structure_from_the_learned_potentials": {"cell_angstrom": [10.5, 10.5, 29.0], "elements": "Si O O O O O Si O O O O O Si Si O Si O O O Si O O O Si O Si Si Si O O Si Si O Si Si Si O O O Si Si O Si O O Si O O O O O Si O Si O O O O Si O Si O Si O O O O O O O O O O O O O O O Hf Hf O O O O O Hf Hf Hf Hf O O O O O O O Hf O Hf Hf O Hf O Hf Hf O O O O O Hf O O O O O O Hf O O O Hf O O Hf Hf O Hf O O Hf O Hf Hf O Hf O O O O O O Hf Hf O O O Sn Sc O O Sn O Sn O O Sn O O O Sc O Sn O O Sn O", "tags": "11011111001111111000010010000111011000100000100000101010101000101110011111122212122121211121221121222221222111211212211212111112221221221112221111111111111111111111111", "positions_angstrom": [[0.297, 0.922, 11.426], [0.583, 4.091, 12.152], [5.498, 1.942, 7.685], [5.424, 8.602, 11.774], [2.255, 1.7, 16.446], [3.829, 7.157, 10.09], [3.32, 5.77, 9.467], [3.463, 4.815, 14.505], [8.62, 5.064, 6.585], [3.021, 6.167, 7.891], [4.322, 0.543, 12.247], [0.473, 3.285, 14.68], [4.69, 8.489, 10.358], [10.258, 3.3, 13.269], [4.467, 4.668, 9.896], [1.133, 5.466, 11.499], [8.674, 8.115, 10.238], [2.45, 4.68, 5.682], [6.457, 4.384, 7.914], [3.416, 8.642, 6.146], [3.221, 0.674, 7.325], [8.587, 5.917, 8.935], [1.993, 8.897, 6.942], [6.089, 3.212, 6.863], [1.05, 0.344, 18.298], [8.752, 9.887, 7.207], [2.376, 6.126, 6.376], [6.188, 8.374, 7.697], [5.011, 3.895, 5.859], [3.846, 1.663, 9.799], [5.113, 4.352, 11.377], [3.397, 0.589, 10.958], [9.232, 0.253, 5.908], [9.621, 6.929, 9.749], [3.563, 5.98, 13.393], [0.744, 7.982, 7.469], [3.233, 3.182, 7.678], [9.786, 8.64, 7.38], [0.535, 7.398, 8.986], [7.53, 5.58, 7.701], [8.826, 3.444, 6.486], [0.48, 1.343, 7.525], [0.002, 1.269, 5.966], [3.533, 9.895, 5.116], [1.959, 5.193, 10.13], [3.462, 3.5, 6.078], [7.404, 2.807, 6.015], [4.726, 8.61, 7.079], [8.807, 0.345, 8.526], [3.287, 2.171, 5.172], [5.087, 10.004, 14.899], [3.953, 1.818, 8.227], [1.897, 1.018, 11.397], [2.821, 0.724, 5.719], [9.992, 1.823, 12.572], [9.991, 2.781, 5.559], [4.346, 3.203, 12.283], [9.069, 2.975, 8.028], [7.537, 7.745, 15.139], [6.768, 6.92, 7.279], [9.789, 1.638, 8.586], [0.836, 6.633, 6.538], [5.082, 2.742, 13.647], [7.237, 9.408, 7.033], [3.558, 9.662, 10.191], [10.244, 1.757, 10.108], [8.663, 3.715, 13.431], [3.229, 7.18, 5.465], [1.272, 0.677, 5.205], [10.268, 6.256, 11.106], [5.911, 3.96, 14.458], [5.917, 8.58, 9.267], [5.778, 1.764, 16.799], [8.786, 5.518, 20.275], [8.86, 1.881, 20.244], [10.013, 5.479, 23.835], [1.956, 5.485, 23.874], [7.524, 3.737, 22.066], [4.514, 4.176, 16.128], [0.808, 0.229, 23.455], [4.061, 9.05, 20.28], [10.05, 3.729, 21.878], [1.957, 8.978, 23.874], [6.504, 7.559, 18.891], [4.757, 5.491, 23.816], [10.137, 0.337, 19.761], [3.388, 8.984, 22.34], [10.09, 3.732, 19.676], [5.861, 10.059, 13.062], [0.71, 5.411, 19.482], [4.759, 1.99, 23.818], [3.662, 0.386, 18.242], [10.05, 7.231, 21.878], [4.799, 7.236, 21.858], [3.683, 3.474, 17.992], [3.573, 1.999, 20.237], [8.641, 5.487, 22.362], [6.583, 4.64, 16.88], [8.64, 1.987, 22.362], [0.808, 7.232, 23.457], [7.526, 7.239, 22.067], [6.049, 0.239, 23.45], [4.758, 8.988, 23.814], [4.125, 0.745, 16.125], [0.809, 3.73, 23.457], [2.27, 0.231, 22.056], [4.798, 3.734, 21.861], [3.684, 7.839, 18.129], [8.552, 2.577, 16.136], [3.555, 5.499, 20.244], [6.05, 3.738, 23.449], [6.453, 10.293, 18.611], [8.512, 8.647, 16.16], [7.198, 5.488, 23.879], [10.406, 0.209, 15.384], [2.272, 3.734, 22.059], [10.013, 8.987, 23.834], [7.893, 8.908, 18.195], [8.123, 6.219, 14.968], [1.959, 1.98, 23.874], [7.494, 8.566, 13.71], [6.05, 7.238, 23.446], [4.058, 2.267, 14.781], [0.609, 8.142, 17.565], [4.716, 7.136, 19.703], [7.539, 5.571, 18.569], [0.9, 2.125, 20.088], [3.389, 1.983, 22.342], [7.2, 1.99, 23.884], [7.522, 0.24, 22.068], [4.659, 3.777, 19.762], [7.197, 8.99, 23.88], [3.388, 5.486, 22.342], [4.971, 0.4, 19.764], [2.269, 7.234, 22.055], [8.64, 8.989, 22.36], [8.915, 9.025, 20.034], [0.456, 3.079, 17.8], [4.229, 5.935, 16.734], [4.797, 0.237, 21.861], [10.017, 1.98, 23.83], [10.048, 0.227, 21.875], [10.371, 7.167, 19.608], [7.423, 1.874, 17.98], [2.138, 6.142, 12.566], [2.928, 9.369, 16.244], [6.205, 7.788, 16.065], [7.765, 4.241, 15.237], [7.684, 2.251, 12.101], [8.387, 3.71, 18.504], [4.776, 5.672, 12.302], [0.176, 1.977, 16.138], [3.83, 7.405, 14.111], [2.185, 2.074, 18.475], [6.054, 2.251, 19.514], [6.322, 1.703, 13.438], [0.108, 8.736, 15.628], [5.967, 5.273, 19.708], [7.492, 0.221, 11.843], [8.889, 7.018, 18.192], [8.598, 9.078, 11.888], [6.607, 3.719, 11.283], [2.213, 9.187, 18.254], [10.325, 9.935, 11.656], [1.108, 8.816, 19.965], [4.209, 7.792, 16.013], [8.848, 0.355, 18.069]]}, "structure_after_r2SCAN": {"cell_angstrom": [10.5, 10.5, 29.0], "elements": "Si O O O O O Si O O O O O Si Si O Si O O O Si O O O Si O Si Si Si O O Si Si O Si Si Si O O O Si Si O Si O O Si O O O O O Si O Si O O O O Si O Si O Si O O O O O O O O O O O O O O O Hf Hf O O O O O Hf Hf Hf Hf O O O O O O O Hf O Hf Hf O Hf O Hf Hf O O O O O Hf O O O O O O Hf O O O Hf O O Hf Hf O Hf O O Hf O Hf Hf O Hf O O O O O O Hf Hf O O O Sn Sc O O Sn O Sn O O Sn O O O Sc O Sn O O Sn O", "tags": "11011111001111111000010010000111011000100000100000101010101000101110011111122212122121211121221121222221222111211212211212111112221221221112221111111111111111111111111", "positions_angstrom": [[0.25, 1.012, 11.454], [0.542, 4.255, 12.06], [5.498, 1.942, 7.685], [5.462, 8.706, 11.757], [2.061, 1.926, 16.324], [3.846, 7.216, 10.087], [3.311, 5.84, 9.456], [3.34, 5.055, 14.473], [8.62, 5.064, 6.585], [3.021, 6.167, 7.891], [4.265, 0.602, 12.284], [0.348, 3.65, 14.586], [4.697, 8.55, 10.342], [10.173, 3.512, 13.154], [4.435, 4.719, 9.868], [1.091, 5.656, 11.468], [8.645, 8.232, 10.098], [2.45, 4.68, 5.682], [6.457, 4.384, 7.914], [3.416, 8.642, 6.146], [3.221, 0.674, 7.325], [8.578, 5.937, 8.949], [1.993, 8.897, 6.942], [6.089, 3.212, 6.863], [0.795, 0.316, 17.953], [8.752, 9.887, 7.207], [2.376, 6.126, 6.376], [6.188, 8.374, 7.697], [5.011, 3.895, 5.859], [3.826, 1.683, 9.81], [5.044, 4.433, 11.351], [3.351, 0.631, 10.969], [9.232, 0.253, 5.908], [9.589, 7.006, 9.706], [3.51, 6.178, 13.322], [0.744, 7.982, 7.469], [3.233, 3.182, 7.678], [9.786, 8.64, 7.38], [0.538, 7.419, 8.989], [7.53, 5.58, 7.701], [8.826, 3.444, 6.486], [0.48, 1.343, 7.525], [0.002, 1.269, 5.966], [3.533, 9.895, 5.116], [1.943, 5.324, 10.145], [3.462, 3.5, 6.078], [7.404, 2.807, 6.015], [4.726, 8.61, 7.079], [8.807, 0.345, 8.526], [3.287, 2.171, 5.172], [4.888, 9.995, 14.996], [3.953, 1.818, 8.227], [1.853, 1.037, 11.436], [2.821, 0.724, 5.719], [9.959, 1.988, 12.56], [9.991, 2.781, 5.559], [4.265, 3.287, 12.246], [9.069, 2.975, 8.028], [7.776, 7.985, 15.1], [6.768, 6.92, 7.279], [9.789, 1.638, 8.586], [0.836, 6.633, 6.538], [5.027, 2.855, 13.599], [7.237, 9.408, 7.033], [3.542, 9.7, 10.229], [10.231, 1.795, 10.11], [8.564, 3.885, 13.315], [3.229, 7.18, 5.465], [1.272, 0.677, 5.205], [10.215, 6.447, 11.132], [5.817, 4.123, 14.362], [5.919, 8.628, 9.265], [5.632, 1.825, 16.757], [8.6, 5.735, 20.097], [8.632, 2.025, 20.014], [9.784, 5.691, 23.656], [1.726, 5.697, 23.696], [7.294, 3.949, 21.888], [4.44, 4.486, 16.031], [0.578, 0.441, 23.276], [3.676, 9.254, 20.072], [9.821, 3.94, 21.699], [1.728, 9.19, 23.696], [6.436, 7.735, 18.872], [4.528, 5.703, 23.638], [9.936, 0.451, 19.591], [3.159, 9.195, 22.161], [9.918, 3.93, 19.538], [5.818, 10.15, 13.051], [0.534, 5.608, 19.43], [4.53, 2.202, 23.639], [3.452, 0.609, 18.134], [9.82, 7.443, 21.7], [4.569, 7.447, 21.679], [3.524, 3.72, 17.801], [3.355, 2.248, 20.047], [8.412, 5.698, 22.184], [6.51, 4.783, 16.733], [8.411, 2.198, 22.183], [0.579, 7.443, 23.278], [7.297, 7.45, 21.888], [5.819, 0.451, 23.271], [4.528, 9.2, 23.635], [3.934, 0.957, 16.046], [0.58, 3.942, 23.278], [2.04, 0.443, 21.878], [4.568, 3.946, 21.683], [3.884, 8.288, 17.88], [8.437, 2.773, 16.018], [3.381, 5.747, 20.032], [5.821, 3.95, 23.271], [6.328, 10.47, 18.608], [8.908, 8.815, 15.986], [6.968, 5.7, 23.7], [10.348, 0.556, 15.132], [2.043, 3.946, 21.881], [9.784, 9.199, 23.655], [7.688, 9.067, 17.968], [8.123, 6.4, 14.919], [1.73, 2.192, 23.696], [7.505, 8.768, 13.692], [5.821, 7.45, 23.268], [3.971, 2.431, 14.726], [0.747, 8.135, 17.621], [4.626, 7.316, 19.543], [7.413, 5.786, 18.401], [0.706, 2.179, 19.85], [3.16, 2.195, 22.164], [6.971, 2.202, 23.706], [7.293, 0.452, 21.889], [4.456, 4.015, 19.599], [6.968, 9.202, 23.702], [3.159, 5.698, 22.163], [4.835, 0.687, 19.632], [2.04, 7.446, 21.876], [8.411, 9.201, 22.182], [8.713, 9.208, 19.857], [0.322, 3.346, 17.674], [4.4, 6.297, 16.579], [4.567, 0.448, 21.682], [9.788, 2.192, 23.652], [9.819, 0.439, 21.697], [10.187, 7.369, 19.501], [7.309, 2.056, 17.906], [2.069, 6.369, 12.547], [2.483, 9.568, 16.123], [6.51, 8.211, 16.154], [7.686, 4.441, 15.098], [7.616, 2.336, 12.054], [8.247, 3.911, 18.377], [4.705, 5.765, 12.262], [0.009, 2.331, 15.976], [3.9, 7.6, 14.008], [2.013, 2.285, 18.309], [5.856, 2.474, 19.382], [6.263, 1.797, 13.469], [0.35, 9.565, 16.258], [5.786, 5.466, 19.476], [7.36, 0.329, 11.798], [8.773, 7.24, 18.017], [8.485, 9.178, 11.744], [6.542, 3.803, 11.3], [2.248, 9.326, 18.461], [10.203, 10.053, 11.712], [0.852, 9.143, 19.961], [4.295, 8.154, 15.86], [8.692, 0.49, 17.833]]}, "run_times": ["melt and quench of 2 cells with the learned potential PET-MAD, 64 runs (167 atoms): 2,119 to 5,516 s each on 4 vCPUs (AMD EPYC, Intel Xeon).", "r²SCAN relaxation, 127 runs (167 atoms): 116 to 1,240 s each on 16 vCPUs (AMD EPYC, Intel Xeon).", "HSE06 single point, 4 runs (167 atoms): 439 to 842 s each on 16 vCPUs (AMD EPYC, Intel Xeon)."]}